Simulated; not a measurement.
{"material": "amorphous Si₆₅Ge₃₅ oxide", "nominal_atomic_percent": {"Ge": 11.67, "O": 66.67, "Si": 21.67}, "how_its_cells_were_made": "The learned potential PET-MAD-S 1.6 cooled 6 melts of about 102 atoms (starting temperature 4200 to 4500 K) at 92 to 99 K/ps, with its pressure corrected to DFT's, to 45% of their starting temperature, and then to 300 K in a few ps. VASP, in r²SCAN+rVV10 without spin, then relaxed each glass's atoms and volume at 0 K. Springs kept the hot anions from pairing. So fast a quench leaves more disorder than a real glass has, and the composition may really crystallise or unmix.", "cell": "Number 5 of 6. One cell's values scatter about the glass's.", "atoms_in_the_cell": {"Ge": 12, "O": 68, "Si": 22}, "structure": {"method": "A learned potential's quench, last relaxed in r²SCAN+rVV10 by our DFT code.", "cubic_cell_side_angstrom": 11.636, "positions_angstrom": {"Ge": [[3.85, 4.58, 0.55], [8.82, 1.38, 9.08], [1.99, 3.39, 2.54], [0.27, 9.29, 7.68], [1.62, 0.85, 4.52], [1.55, 6.36, 10.74], [3.87, 0.06, 0.21], [10.18, 4.84, 5.15], [0.73, 2.94, 6.41], [8.7, 10.83, 1.65], [5.63, 6.51, 2.18], [10.26, 6.92, 11.61]], "O": [[8.3, 1.07, 10.7], [4.72, 10.33, 0.82], [3.23, 10.64, 8.25], [4.14, 9.42, 6.24], [9.02, 7.85, 7.25], [1.18, 10.1, 1.12], [9.54, 5.08, 3.56], [9.16, 10.18, 0.09], [1.81, 8.02, 11.22], [0.01, 0.76, 0.81], [4.18, 8.07, 8.52], [5.58, 8.2, 1.96], [5.18, 5.69, 0.71], [9.04, 4.02, 6.19], [6.18, 2.99, 9.41], [8.92, 3.07, 8.73], [1.46, 0.93, 8.84], [11.53, 7.61, 8.02], [6.83, 8.99, 11.4], [0.58, 3.17, 1.54], [9.31, 9.12, 4.94], [9.13, 7.79, 10.59], [7.11, 10.27, 2.06], [8.16, 9.88, 9.31], [0.85, 10.01, 9.15], [0.55, 1.3, 5.83], [3.63, 4.58, 4.93], [2.11, 6.91, 4.65], [9.94, 10.25, 2.72], [2.69, 0.64, 1.4], [8.47, 0.91, 1.68], [1.81, 7.78, 2.17], [6.96, 2.79, 0.33], [9.76, 5.53, 8.24], [2.4, 6.2, 9.26], [5.74, 10.2, 8.31], [11.15, 8.09, 0.92], [5.13, 1.05, 11.14], [4.3, 6.3, 3.25], [9.23, 7.67, 2.87], [11.46, 6.01, 10.71], [10.63, 6.36, 5.88], [2.7, 11.14, 10.7], [11.62, 8.49, 3.88], [7.6, 0.56, 8.16], [9.79, 2.75, 0.49], [2.33, 3.44, 6.87], [9.33, 5.87, 1.02], [1.84, 5.03, 3.07], [0.02, 3.91, 5.14], [10.47, 0.83, 9.02], [1.47, 9.44, 6.43], [7.2, 5.96, 2.69], [4.9, 3.73, 7.2], [5.01, 5.55, 9.11], [2.84, 11.57, 5.35], [7.21, 4.84, 7.89], [11.61, 2.98, 7.97], [4.38, 3.49, 10.98], [3.5, 5.94, 7.03], [3.59, 3.43, 1.84], [7.79, 10.09, 6.73], [0.84, 0.04, 3.21], [0.24, 2.55, 10.56], [2.51, 9.38, 4.09], [2.23, 2.35, 3.92], [2.28, 5.24, 0.22], [10.45, 10.06, 7.12]], "Si": [[5.7, 2.56, 10.91], [1.55, 8.13, 3.73], [2.76, 9.96, 5.57], [5.81, 4.27, 8.44], [8.74, 4.34, 7.77], [2.06, 11.11, 9.24], [10.25, 6.82, 7.4], [9.15, 9.29, 6.5], [0.13, 1.82, 9.11], [7.29, 10.6, 8.16], [3.81, 6.49, 8.52], [2.99, 5.71, 3.98], [6.06, 9.47, 1.12], [11.37, 2.33, 0.45], [4.35, 9.54, 7.85], [1.08, 8.52, 0.94], [8.82, 6.14, 2.55], [8.37, 1.94, 0.42], [1.18, 11.61, 1.62], [3.58, 4.39, 6.51], [8.31, 9.2, 10.76], [10.07, 8.86, 3.56]]}}, "density": {"method": "The volume that VASP's r²SCAN+rVV10 gave after the learned potential's quench.", "known_error": "It was 4% from the measured density (root mean square) in 45 oxide glasses and dense films.", "g_per_cm3": 2.72}, "thermal_conductivity": {"method": "Calculated by the harmonic theory of Allen and Feldman, in r²SCAN+rVV10 without spin, by our plane-wave PAW DFT code. That relaxed the cell's atoms again at its volume, to 0.003 eV/Å, and found its force constants by perturbation theory, at 500 eV and Γ. They were interpolated to 4×4×4 wavevectors, with the long-ranged forces of the Born charges. A mode's diffusivity sums its couplings to the others by the heat flux, and we gave that sum's delta function a Gaussian's standard deviation of 1.4 meV, which is four spacings of the lower half of the modes. The modes have Bose–Einstein statistics, and the structure is frozen at every temperature. Anharmonicity, the long free paths of sound waves, any electrons' heat and a film's interfaces are left out.", "known_error": "It usually reads low, and it failed its check on films. For about 55 bulk oxide glasses at room temperature, it gave a median 0.8 of the measured value, and 0.65 to 1.1 for eight in ten. About a quarter of those were measured as diffusivities, which we multiplied by our own heat capacities. For 19 oxide and nitride films the median was 0.8 too, but that range was 0.5 to 1.6, and it predicted the changes between one laboratory's films no better than assuming none. In–Zn and In–Ga–Zn oxides read 0.45 to 0.75, and no oxide of Hf or Zr could be checked. Other temperatures are nearly unchecked, and the cold values can be much lower still, as Si₃N₄'s was at 100 K.", "at_300_k_w_per_m_k": 0.745, "along_x_y_and_z_at_300_k_w_per_m_k": [0.874, 0.676, 0.685], "by_temperature_w_per_m_k": {"100 K": 0.439, "150 K": 0.568, "200 K": 0.649, "250 K": 0.704, "300 K": 0.745, "400 K": 0.802, "500 K": 0.838, "600 K": 0.862}}, "dielectric_response": {"method": "Perturbation theory in r²SCAN+rVV10 by our DFT code, on a shifted 2×2×2 mesh, with the ions' part from the harmonic modes at Γ. One soft mode can dominate that part in a cell.", "known_error": "These weren't themselves checked against measurements. In 356 oxide cells both constants were a median 2% above those of a method in VASP, whose static constant erred by about 25% against measured oxides. That one was 1.6 to 1.8 times too high for five of nine films with much La or Zr, and only 0.4 to 0.6 of the four highest measured constants, those of Nb₂O₅, SrTa₂O₆, LaLuO₃ and a bismuth borate.", "electronic_dielectric_constant": 2.27, "static_dielectric_constant": 4.28, "mean_born_charges_e": {"Ge": 3.21, "O": -1.62, "Si": 3.26}}, "run_times": ["r²SCAN+rVV10 relaxation, perturbation theory with a field and Allen–Feldman sums in our DFT code (102 atoms): 624 s on 16 vCPUs (AMD EPYC)."]}